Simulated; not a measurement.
{"formula": "Ca2Ge", "space_group": "Fm-3m", "property": "point defect", "of": {"defect": "C on Ge's site"}, "method": {"name": "DD-RSH-CAM supercell at one k-point, with the atoms held where r²SCAN left them after a search in PBEsol, and corrected for its size", "program": "VASP 6.6.1, with our DFT code for the band gap and the permittivities, and pydefect 0.10.1 for the correction"}, "caution": "Some of these results are doubtful; see the notes after them.", "values": {"host_band_gap_eV": 1.1, "stable_charges": [0], "transition_levels": []}, "structure": {"cell": {"a": 7.172}, "sites": [["Ca", "8c", 0.25, 0.25, 0.25], ["Ge", "4a", 0, 0, 0]], "relaxed_in": "r²SCAN", "starting_structure": "a calculated one from the Materials Project"}, "ground_state": {"method": "r²SCAN", "program": "our DFT code", "energy_above_hull_meV_per_atom": 0, "magnetic_order": "none"}, "notes_on_the_results": {"notes": ["Charges from +4 to −2 were calculated, in a supercell of 48 atoms whose images lie 12.4 Å apart. There, at one mean-value k-point, away from Γ, VASP relaxed 25 defect structures with PBEsol, and then, with r²SCAN, the best at each charge that the defect held. A relaxation stops, often at its first step in the second functional, once it is predicted to gain under 4 meV more in the first or 8 meV in the second, and that gain is counted. One that runs out of steps may have up to 50 meV left. The size correction (after Kumagai and Oba) uses a static permittivity of 15.9.", "VASP then ran DD-RSH-CAM on five of the defect's structures and on the perfect cell, with the atoms held. Those are the states that were stable in r²SCAN or might become so, and the hybrid hasn't tested any other charge. The valence-band top is the perfect cell's highest level, moved by r²SCAN's step from its k-point to the true top, and the gap of 1.1 eV is DD-RSH-CAM's by our DFT code. DD-RSH-CAM's share of exact exchange falls from 100% at short range to 10% at long range, which is the inverse of the crystal's electronic permittivity, and is half way between at 0.4 Å.", "A carrier is widely spread in the hybrid. In so small a cell its exchange with itself and the size correction then make its level too deep, so that isn't settled.", "A charge of +1 or +2 isn't counted, since its last carriers are probably the band's own, which only so small a cell holds near the defect.", "As the Fermi level rises through the gap, the defect's charge seems to go from +2 to +1, then 0. (+2/+1) isn't settled, and came out 0.07 eV above the valence-band top and 1.03 eV below the conduction-band bottom. (+1/0) isn't settled, and came out 0.10 eV above the valence-band top and 1.00 eV below the conduction-band bottom. No negative state was found to be stable in the gap.", "Counting from the valence-band top, the study from r²SCAN's energies, in HSE06's gap of 1.0 eV, has no level in the gap.", "At a charge of 0, it has 8 Ca at 2.90 to 2.98 Å, where Ge had 8 Ca at 3.11 Å. At a charge of +1, with one unpaired electron and 82% of the atoms' spin on eight Ge, it has 8 Ca at 2.86 to 3.08 Å, where Ge had 8 Ca at 3.11 Å. At a charge of +2, with two unpaired electrons and 53% of the atoms' spin on one C, it has 1 Ge at 1.93 Å and 2 Ca at 2.45 Å, where Ge had 8 Ca at 3.11 Å (of which 6 Ca are now 4.50 to 6.58 Å away), and lies 4.0 Å off the site.", "At a charge of +4, DD-RSH-CAM leaves a force of 0.8 eV/Å, net of any in the perfect cell, on an atom of a localised state that misses being stable by 0.36 eV, so that state might gain up to some tenths of an eV by relaxing. At a charge of +1 a carrier has a wide orbital, which in so small a cell gains up to 0.17 eV too much by exchange with itself, so it may be bound that much less.", "That near the valence-band top, and at so high a charge, (+2/+1) may not lie in the gap at all, given the error of the correction for the cell's size.", "Each charge's spin was chosen at a k-point that splits degenerate levels, and in PBEsol unless another came close there, so a higher one may be the true one. At a charge of +2 it has moved so far that it is really an interstitial beside a vacancy. An electron that might trap itself beside it wasn't sought. Only the nearest neighbours are listed, so longer bonds may be left out.", "The remaining notes are on the crystal's structure and ground state.", "At its size, the gap in r²SCAN is typically 20 to 40% too narrow, by our tests, and can be under half the real one."], "on_the_method": {"known_error": "This sort of defect wasn't checked systematically, but donors' levels deeper than 0.1 eV were 0.4 eV from measured ones on average, and anion vacancies' 0.2 eV."}}, "run_times": {"this_property": ["Our DFT code, r²SCAN DFPT permittivity and Born charges with their ground state (3 atoms, 6×6×6 k-mesh, further k-points of its own for the field's response): 22 s on 4 vCPUs (Intel Xeon).", "Our DFT code, RPA@r²SCAN dielectric matrix at one q-point with its ground state (3 atoms, 2×2×2 k-mesh, 828 empty bands, 150 eV screening cutoff): 15 s on 4 vCPUs (Intel Xeon).", "Our DFT code, DD-RSH-CAM single point (3 atoms, 6×6×6 k-mesh): 11 s on 16 vCPUs (Intel Xeon).", "Our DFT code, DD-RSH-CAM's screened stand-in single point with band energies (3 atoms, 6×6×6 k-mesh, bands at 2 k-points): 10 s on 16 vCPUs (AMD EPYC).", "Our DFT code, r²SCAN single point (3 atoms, 5×5×5 k-mesh): 4 s on 4 vCPUs (Intel Xeon).", "Our DFT code, HSE06 single point with band energies (3 atoms, 6×6×6 k-mesh, bands at 2 k-points): 12 s on 16 vCPUs (Intel Xeon).", "Our DFT code, r²SCAN single point with band energies (3 atoms, 6×6×6 k-mesh, bands at 4 k-points): 5 s on 4 vCPUs (Intel Xeon).", "Our DFT code, r²SCAN DFPT Γ-point phonons, permittivity and Born charges with their ground state (3 atoms, 6×6×6 k-mesh, further k-points of its own for the field's response): 25 s on 4 vCPUs (Intel Xeon).", "pydefect, finite-size charge corrections, 32 runs: 1 to 4 s each on 4 vCPUs, summing to 78 s.", "Its runs, timed or not, include those on the perfect crystal, and the semilocal search for the defect's structures."]}}